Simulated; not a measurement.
{"property": "binding of a point defect to a dislocation", "host": "InP", "host_structure": "zinc-blende", "dislocation": "30° Shockley partial", "burgers_vector": "1/6⟨112⟩, 2.41 Å long", "line": "⟨110⟩", "glide_plane": "{111}", "core": "P core", "form": "glide set, with its core atoms paired along the line", "defect": "N in place of P", "series": ["Substitutes for P, and its vacancy, at the 30° Shockley partial (P core) in InP, by defect", "N in place of P at the dislocations of InP, by dislocation"], "definition": "The defect's energy in the perfect crystal less that at its best place found at the core, each over the same cell without it, so that a positive value means attraction. The defect is defined by the atoms added and removed, and may take any shape. The main value has the Fermi level at the middle of each method's own gap, and on each side the charge that HSE06 makes stable there, among those found. The cores' own bands keep their filling.", "cell": "A periodic cell of 576 atoms, 16.7 Å long along the line, has two straight dislocations of opposite sign, joined by a ribbon of intrinsic stacking fault. Each lies 20 Å from the nearest other, and the cell was strained to cancel its mean stress, except along the line. The two cores are chemically unlike, and can carry opposite charges, which shifts each one's electrostatic potential. One dislocation takes the defect.", "method": "Plane-wave PAW DFT in our DFT code, at 0 K, with no vibrations or spin–orbit coupling. Every run has a cutoff of 330 eV (the middle of its fade, and below the program's default for many elements) and Gaussian smearing of 0.01 eV. r²SCAN relaxed the structures, at its own lattice. The values in HSE06 and a dielectric-dependent r²SCAN hybrid (10.3% exact exchange, which is 1/ε∞ in r²SCAN) are single points on those. Each supercell's energy follows our DFT code's search for lower electronic states, magnetic ones included. The reference is a perfect supercell of 576 atoms with the same length along the line. Forces are under 0.02 eV/Å, at the k-point (¼, ¼, ¼). Charged cells have Kumagai and Oba's correction, with r²SCAN's static permittivity (a mean of 12.7), and the two cells are aligned by the potential at the atoms farthest from the cores. A charge counts only where our own test finds its carriers bound to the defect, and not spread through the cell or along a core. A carrier that only a hybrid's own relaxation would trap is missed.", "search": "At the core the learned potential PET-MAD made 64 relaxations, from unlike sites and from random leaps. At each charge of the main search another learned potential relaxed 44 starts. DFT relaxed 16 structures: the lowest of those and some sites picked for their strain or bonding, and at other charges its own lowest and some with a bond opened. The perfect crystal was searched likewise, with 5 in DFT.", "known_errors": "This kind of calculation missed its small check against measurements. In Si, r²SCAN binds neutral O 44% and neutral B 90% more strongly than measured, and neutral Au 53% more weakly, though measurements average over sites. A weaker check of sites, mostly against images of nitride alloys, passed with 9 of 10: in eight cases in GaN, AlN and diamond (four from one experiment) r²SCAN puts the solute on the observed side of the core, as its size alone would, and in GaN it picks the dislocation that gathers more Al, but not the one that gathers more Mg. Binding energies in other hosts, and the charge levels, are unchecked. In 15 repeats, a cell with 1.8 times the atoms changed r²SCAN's binding by 0.025 eV (3%) on average, and by up to 0.08 eV (20%) for a charged dopant in GaAs. In 5, a longer line changed it by 0.016 eV (1%) on average. In 29 random cases, two searches from different seeds, one twice as wide and neither with exchanges of atoms, gave main values within 0.05 eV in 25. For a vacancy and an interstitial in SiC they differed by 0.6 and 0.7 eV (19 and 66%). In 6 cases the energy at some charge differed by over 0.1 eV, so the other charges and the levels are less sure. On 67 bindings in 14 semiconductors, r²SCAN in VASP differed by 0.024 eV (2%) on average, and at most by 0.18 eV (43%), for Cu in InP. That leaves out five in which VASP ended in another spin state, and those in which it gave no value. In 58 tests of r²SCAN, PBEsol and RPBE on small cells, these settings gave forces within 0.5% of those at 600 eV with the default cores.", "charge": {"at_the_core": 0, "in_the_perfect_crystal": 0}, "binding_energy_eV": {"r²SCAN": 0.49, "HSE06": 0.52, "dielectric-dependent r²SCAN hybrid": 0.52}, "agreement": "All find attraction. They span 0.03 eV, or 6% of their mean size.", "by_charge": {"+2": {"r²SCAN at the core": "changes the other dislocation's bonds, probably by passing carriers to it", "r²SCAN in the perfect crystal": "leaves holes in a band"}, "0": {"r²SCAN at the core": "4 In at 2.21–2.23 Å, 0.0 μB", "r²SCAN in the perfect crystal": "4 In at 2.25 Å, 0.0 μB", "binding_eV": {"r²SCAN": 0.49, "HSE06": 0.52}}, "−1": {"r²SCAN at the core": "not calculated", "r²SCAN in the perfect crystal": "4 In at 2.24 Å, 0.9 μB, and metastable, as freeing carriers to a band gains 0.40 eV"}, "−2": {"r²SCAN at the core": "3 In at 2.09–2.10 Å, 0.0 μB, but not stable while the clean core is neutral, so the core itself may hold these carriers", "r²SCAN in the perfect crystal": "leaves electrons in a band"}}, "charge_levels": {"about": "Transitions between the charges that count, in eV above the perfect crystal's valence edge, so with no shallow, hydrogen-like ones. HSE06 has only the charges that r²SCAN makes stable in or near its gap, at the core or in the crystal. The core's are given only within the window in which the clean core stays neutral, as judged by the clean array's bands and by opening a bond to trap two carriers.", "r²SCAN": {"crystal's_gap": 1.03, "in_the_perfect_crystal": "none found", "window": [0.49, 0.99], "at_the_core": "none found", "binding_eV_with_the_Fermi_level_at_the_window's_ends": [0.49, 0.49]}, "HSE06": {"crystal's_gap": 1.36, "in_the_perfect_crystal": "none found", "window": [0.55, 1.29], "at_the_core": "none found", "binding_eV_with_the_Fermi_level_at_the_window's_ends": [0.52, 0.53]}}, "by_place": {"about": "r²SCAN's binding at each unlike place that it relaxed, with the charge 0 there and in the perfect crystal. It leaves out 1 where the defect didn't hold that charge or the other dislocation changed, which may be lower.", "columns": ["x from the core's middle (Å)", "y", "the clean site's volume (% over the crystal's)", "nearest atoms", "binding (eV)"], "rows": [[1.0, -3.9, -5.0, "4 In at 2.21–2.23 Å", 0.49], [-3.8, -0.3, -4.6, "4 In at 2.20–2.25 Å", 0.36], [3.3, -0.4, -4.6, "4 In at 2.21–2.24 Å", 0.34], [10.1, 9.9, 0.0, "4 In at 2.24–2.25 Å", 0.0, "between the dislocations"], [-0.2, -0.6, -3.5, "1 P + 2 In at 1.78–2.33 Å", -0.28], [-2.1, 3.0, 5.9, "4 In at 2.26–2.29 Å", -0.36]]}, "structures_in_r²SCAN": {"about": "Of the main states. Atoms are given in Å from the guest, with z along the line, and at the core y normal to {111}. The crystal's nearest neighbours are 2.56 Å apart. A Löwdin charge depends on its basis, and suits only a comparison of the two places.", "clean_core": {"period_ang": 8.35, "in_8.35_ang_of_line": {"rings_of_3_4_5_or_7_atoms": {"5": 3}, "atoms_without_their_four_usual_neighbours": {"P bonded to 3 In and 1 P": 2}}, "shortest_and_longest_bonds_ang": {"In–P": [2.51, 2.68], "P–P": [2.24, 2.24]}, "least_and_greatest_bond_angle_deg": [89, 127]}, "at_the_core": {"ang_from_the_core's_middle": 4.0, "side": "the extra half-plane's (compressed)", "clean_site's_Voronoi_volume_percent_over_the_crystal's": -5.0, "clean_site's_neighbours": {"In": 4}, "electron's_potential_energy_at_the_clean_site_over_the_far_atoms'_eV": 0.05, "nearest_atoms": "4 In at 2.21–2.23 Å", "ang_off_its_site": 0.07, "host_atoms_that_moved_over_0.3_bonds": 0, "Lowdin_charge_e": -0.82, "moment_added_to_the_cell_muB": 0.0, "atoms": ["N 0.00 0.00 0.00", "In -1.12 0.79 -1.73", "In -0.01 -2.21 0.01", "In -1.07 0.78 1.79", "In 2.06 0.84 -0.16", "P -1.17 3.30 1.15", "P -1.23 3.31 -1.09", "P 3.43 0.15 1.90", "P 1.14 -3.17 2.08", "P 1.15 -3.17 -2.08", "P -2.39 -3.19 0.15", "P -3.57 0.09 -1.80", "P -0.12 0.23 -4.08", "P 3.44 0.15 -2.24", "P 2.29 3.43 -0.34", "P -0.13 0.22 4.14", "P -3.52 0.12 2.26"]}, "in_the_perfect_crystal": {"nearest_atoms": "4 In at 2.25 Å", "ang_off_its_site": 0.0, "host_atoms_that_moved_over_0.3_bonds": 0, "Lowdin_charge_e": -0.81, "moment_added_to_the_cell_muB": 0.0, "relaxation_volume_from_the_cell's_pressure_ang3": -25.2, "atoms": ["N 0.00 0.00 0.00", "In 0.00 -2.25 0.00", "In 2.12 0.75 0.00", "In -1.06 0.75 1.84", "In -1.06 0.75 -1.84", "P -1.18 3.33 -2.04", "P -1.18 3.33 2.04", "P 1.18 -3.33 -2.04", "P -3.53 0.00 -2.04", "P -3.53 0.00 2.04", "P 3.53 0.00 -2.04", "P 3.53 0.00 2.04", "P 1.18 -3.33 2.04", "P 2.36 3.33 0.00", "P -2.35 -3.33 0.00", "P 0.00 0.00 4.09", "P 0.00 0.00 -4.09"]}}, "run_times": ["r²SCAN relaxation of the host alone in the dipole's cell, with a search for lower electronic states, in our DFT code (576 atoms): 53 s on one H100.", "a search of a defect's sites and shapes, with the learned potential PET-MAD, 2 runs (576 atoms): 165 to 343 s each on 16 vCPUs (AMD EPYC, Intel Xeon).", "r²SCAN relaxation of the defect in the dipole's cell, with a search for lower electronic states, in our DFT code, 16 runs (576 atoms): 50 to 370 s each on one H100.", "relaxations with a learned potential, and not DFT, 7 runs (576 atoms): 3 to 9 s each on one shared H100.", "HSE06 single point of the defect in the dipole's cell, with a search for lower electronic states, in our DFT code, 2 runs (576 atoms): 131 to 141 s each on one H100.", "HSE06 single point of the host alone in the dipole's cell, with a search for lower electronic states, in our DFT code (576 atoms): 116 s on one H100.", "r²SCAN relaxation of carriers that the clean core traps, in the dipole's cell, with a search for lower electronic states, in our DFT code, 2 runs (576 atoms): 64 to 370 s each on one H200.", "HSE06 single point of carriers that the clean core traps, in the dipole's cell, with a search for lower electronic states, in our DFT code (576 atoms): 123 s on one H100.", "dielectric-dependent r²SCAN hybrid single point of the defect in the dipole's cell, with a search for lower electronic states, in our DFT code (576 atoms): 165 s on one H100.", "dielectric-dependent r²SCAN hybrid single point of the host alone in the dipole's cell, with a search for lower electronic states, in our DFT code (576 atoms): 146 s on one H200.", "r²SCAN relaxation of the host alone in the perfect supercell, with a search for lower electronic states, in our DFT code (576 atoms): 46 s on one H100.", "r²SCAN relaxation of the defect in the perfect supercell, with a search for lower electronic states, in our DFT code, 5 runs (576 atoms): 49 to 78 s each on one H100.", "HSE06 single point of the defect in the perfect supercell, with a search for lower electronic states, in our DFT code (576 atoms): 132 s on one H100.", "HSE06 single point of the host alone in the perfect supercell, with a search for lower electronic states, in our DFT code (576 atoms): 111 s on one H200.", "dielectric-dependent r²SCAN hybrid single point of the defect in the perfect supercell, with a search for lower electronic states, in our DFT code (576 atoms): 168 s on one H100.", "dielectric-dependent r²SCAN hybrid single point of the host alone in the perfect supercell, with a search for lower electronic states, in our DFT code (576 atoms): 148 s on one H200."]}